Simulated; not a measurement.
{"formula": "Ra2GdOsO6", "space_group": "Fm-3m", "property": "magnetocrystalline anisotropy and orbital moments", "method": {"name": "r²SCAN with spin–orbit coupling, in the projected form, by second variation, and then self-consistently", "program": "dft", "known_error": "On insulators with first-row d³ or high-spin d⁵ ions in our tests, it missed the measured anisotropy by up to 0.35 meV per magnetic atom. On eight of those in the DFT code, second variation missed by up to 0.13 meV, which was half of that crystal's measured value, and gave the wrong sign for one with a tiny anisotropy. r²SCAN has no unique form for spins that can tilt. On 60 random magnets with small cells, in the DFT code but with older PAW data and coarser k-meshes, the spin–orbit part in its multicollinear form, which we trust less, differed from the projected form's by a median of 21%, and had the other sign for 6."}, "notes": ["These values belong to the calculated collinear order, which may well not be the real one, and another order would have others.", "With 4d and 5d ions we have set three insulators against measurements, whose sizes are uncertain by a factor of two or three. For SrRu₂O₆ and NaOsO₃ r²SCAN gave the measured easy axis, but a smaller size, by up to about five times, or fifteen with canting left out. For (NH₄)₂ReF₆, with rubidium standing in for its ammonium, it gave about twice the size that a powder's susceptibility suggests, and the other sign.", "A half-filled f shell has next to no orbital moment, so its own anisotropy is small. In our tests on gadolinium and on compounds of it and of europium, the results that passed our checks missed the measured anisotropy by up to 0.4 meV for each such atom in insulators, in r²SCAN, and by up to 1.8 in metals, in PBEsol.", "The anisotropy is for 0 K, and includes the dipolar energy. We haven't tested the orbital moments against measurements.", "The remaining notes are on the crystal's structure and ground state.", "Nearly all the compounds of Ra from which the hull is built are copies of like elements' compounds, so a missing competing phase is likelier than usual.", "The magnetic orders were compared without spin–orbit coupling, which is strong on Os, and can change which is lowest.", "r²SCAN can choose the wrong magnetic order, or give one to a crystal that really has none."], "caution": "The crystal's structure or ground state is in some doubt; see the notes after the results.", "values": {"anisotropy_constant_MJ_per_m3": 1.23, "anisotropy_energy_meV_per_magnetic_atom": 0.59, "easy_axis": "c", "direction_is_clear_of_the_known_error": true, "orbital_moments_μB": {"spins along c": {"Gd": 0.034, "Os": -0.079, "O": 0.008}, "spins along [110]": {"Gd": 0.016, "Os": -0.078, "O": 0.008}}}, "structure": {"cell": {"a": 8.517}, "sites": [["Ra", "8c", 0.25, 0.25, 0.25], ["Gd", "4a", 0, 0, 0], ["Os", "4b", 0.5, 0.5, 0.5], ["O", "24e", 0.2678, 0, 0]], "relaxed_in": "r²SCAN", "starting_structure": "a guess, made by putting other elements into another crystal's structure, with its cell estimated from like compounds, by learned potentials and a fit to DFT's volumes"}, "ground_state": {"method": "r²SCAN", "program": "dft", "energy_above_hull_meV_per_atom": 0, "magnetic_order": "antiferromagnetic", "kind_of_order_is_decided_in_this_method": false}, "notes_on_the_results": {"notes": ["In the calculated order, Os spins are opposed in 2/3 of the Os–Os pairs at 6.02 Å and in none at 8.52 Å. In the calculated order, Gd spins are opposed in 2/3 of the Gd–Gd pairs at 6.02 Å and in none at 8.52 Å. The real crystal's pattern can be another.", "Spin–orbit coupling is added to the collinear state by second variation, and then self-consistently. In r²SCAN the spin moments within atomic spheres are Gd ±6.83, Os ±1.36, O ±0.10 μB. The magnetic atoms are taken to be those of Gd and Os. Without spin–orbit coupling, and on a rough k-mesh, the gap is about 0.8 eV. With the coupling, the narrowest in the self-consistent runs is 0.68 eV.", "The easy axis is c. Spins at right angles to it, along [110], cost 0.59 meV per magnetic atom more, so K = 1.23 MJ/m³. The order has less symmetry than the crystal, and this is for the domain whose spins are reversed by the shortest step along [011] and kept by that along [110].", "In meV per magnetic atom, the energy along [110] less that along c is made of +0.49 from spin–orbit coupling in second variation, +0.05 from making it self-consistent and +0.05 from the dipolar fields between the atoms (without a sample's shape). Half the change in each element's spin–orbit energy is Ra −0.17, Gd +0.09, Os +0.45, O +0.01. That splits what two elements cause together equally between them, and would add up to the first part if second order were exact.", "Orbital moments are means over a site's atoms, projected on orthogonalised (Löwdin) atomic orbitals, in second variation, and positive where parallel to the atom's spin.", "The dipolar part is summed over the spin density of the run without spin–orbit coupling. It leaves out each atom's field on itself, taking an atom to be all the points that lie nearest to it.", "In its projected form, r²SCAN sees the spin density only along the direction that is being tested, so a tilt of the spins away from that direction has no exchange field.", "The finest k-mesh has 512 points, with a smearing of 0.05 eV. The directions are compared by their free energies at that smearing. The PAW data and the cutoff, of 594 eV, are the defaults of the DFT code.", "The remaining notes are on the crystal's structure and ground state.", "Without a U, the gap in r²SCAN of a compound with moments on an open d shell can be several times too narrow."]}, "run_times": {"this_property": ["r²SCAN single point (20 atoms, 64 k-points, spin-polarised): 20 s on 16 vCPUs (Intel Xeon).", "NumPy and SciPy, dipolar sum over the spin density: 9 s on 16 vCPUs (Intel Xeon).", "r²SCAN single point with force-theorem magnetic anisotropy, continued from the converged state, 2 runs (20 atoms, 64 k-points, spin-polarised): 61 s and 3.7 min (512-point k-mesh for the non-self-consistent bands) on 16 vCPUs (Intel Xeon).", "r²SCAN+SOC single point, 2 runs (20 atoms, 512 k-points, non-collinear): 3.6 to 4.9 min each on 16 vCPUs (Intel Xeon).", "Together these used 3.7 vCPU-hours."]}}